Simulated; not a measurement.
{"formula": "Na3AlF6", "space_group": "P2_1/c", "property": "the electronic and static permittivities, Born charges and optical vibrations at Γ", "method": {"name": "the dielectric response, starting from the crystal as relaxed in PBE", "program": "our DFT code", "run_in": "PBE", "as_run": ["Our DFT code calculated the response to a field and the vibrations at Γ by perturbation theory in PBE, for the relaxed crystal."], "by_quantity": ["birefringence: PBE, of the electrons alone, at long wavelengths; in size", "refractive index: PBE, of the electrons alone, at long wavelengths"], "in_general": "Perturbation theory gives the electronic permittivity and, except in most magnets, the Born charges. Where it can't take the ground state's functional, another stands in. Harmonic vibrations give the ions' part. Against measurements, r²SCAN's electronic permittivity was typically 5% off (HSE06's 2%), at worst 31% high or 66% low, and the top frequency 3%. Across 120 crystals, r²SCAN's static permittivity was typically 4% off below 20, and 21% above. Our DFT code gives the electrons' response and force constants. A repeat uses VASP. Our own scripts take slopes where runs give only forces or Berry phases, impose symmetry and sum rules, find the modes, and apply Gonze and Lee's formulas."}, "notes": ["Our DFT code calculated the response to a field and the vibrations at Γ by perturbation theory in PBE, for the relaxed crystal."], "values": {"electronic_permittivity": 1.88, "static_permittivity": 7.3, "refractive_index": 1.371, "birefringence": 0.002, "lowest_optical_vibration_at_Γ_in_cm⁻¹": 73, "highest_vibration_at_Γ_without_the_longitudinal_shift_in_cm⁻¹": 585, "highest_vibration_at_Γ_with_the_longitudinal_shift_in_cm⁻¹": 642}, "structure": {"cell": {"a": 5.481, "b": 5.687, "c": 9.604, "beta": 124.64}, "sites": [["Na", "2a", 0, 0, 0], ["Na", "4e", 0.2301, 0.0528, 0.7455], ["Al", "2d", 0.5, 0, 0.5], ["F", "4e", 0.181, 0.1747, 0.453], ["F", "4e", 0.2686, 0.7331, 0.4325], ["F", "4e", 0.3902, 0.05, 0.2823]], "relaxed_in": "PBE", "starting_structure": "a measured one from the Crystallography Open Database"}, "notes_on_the_results": {"notes": ["Electronic permittivity ε∞, with the ions held: 1.88 along b, and from 1.88 to 1.88 in the plane of a and c, with a mean of 1.88. Well below the gap and above the vibrations, the mean gives a refractive index of 1.371, and the birefringence is 0.002.", "Born charges in e, as means over directions: Na1 +1.07, Na2 +1.08, Al +2.68, F1 −0.98 (principal values −1.25, −0.86 and −0.84), F2 −0.99 (principal values −1.28, −0.86 and −0.83), F3 −0.98 (principal values −1.26, −0.87 and −0.82).", "Static permittivity, with the ions free and the cell held: 6.01 along b, and from 5.96 to 10.1 in the plane of a and c, with a mean of 7.34. Of the 5.46 that the ions add to the mean, 1.52 comes from the vibration at 82 cm⁻¹ (kinetic energy 64% F, 24% Na and 11% Al), 0.73 from that at 162 cm⁻¹ (51% Na and 46% F) and 0.60 from that at 145 cm⁻¹ (61% Na and 30% F). The polar vibrations' mean frequency, weighted by what each adds and taken over inverse squares, is 123 cm⁻¹.", "Optical vibrations at Γ, without the longitudinal shift, run from 73 to 585 cm⁻¹, and number 57. The lowest one's kinetic energy is 75% F and 25% Na, and the highest one's 65% Al and 34% F. With the field that a long polar wave brings, the highest frequency in any direction is 642 cm⁻¹, and that vibration's kinetic energy is 60% Al and 38% F."]}, "run_times": {"this_calculation": ["Our DFT code, PBE DFPT Γ-point phonons, permittivity and Born charges with their ground state (20 atoms, 36 k-points): 84 s on 16 vCPUs (AMD EPYC)."]}}